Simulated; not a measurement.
{"formula": "CrSn4Se8", "space_group": "R-3m", "property": "altermagnetism and spin splitting", "method": {"name": "r²SCAN+rVV10", "program": "dft", "known_error": "Its classing of a given order agreed with a second analysis for all 137 antiferromagnets in our tests, so it is as sure as the calculated order and structure."}, "notes": ["The values leave out spin–orbit coupling.", "The remaining notes are on the crystal's structure and ground state.", "Without a U, r²SCAN+rVV10 can turn an insulating sulfide or selenide with moments into a metal, as r²SCAN did GaV₄S₈ in our tests, though most such metals had no gap in HSE06 either.", "r²SCAN+rVV10 can give a metal moments that are too large, or that the real one lacks, and can choose the wrong order."], "structure": {"cell": {"a": 7.797, "c": 18.627}, "sites": [["Cr", "3a", 0, 0, 0], ["Sn", "3b", 0, 0, 0.5], ["Sn", "9d", 0.5, 0, 0.5], ["Se", "6c", 0, 0, 0.2514], ["Se", "18h", 0.1583, 0.8417, 0.0777]], "relaxed_in": "r²SCAN+rVV10", "starting_structure": "a calculated one from the Alexandria database"}, "values": {"is_altermagnet": false, "largest_spin_moment_within_a_sphere_μB": 3.16}, "ground_state": {"method": "r²SCAN+rVV10", "program": "dft", "energy_above_hull_meV_per_atom": 45, "magnetic_order": "antiferromagnetic"}, "notes_on_the_results": {"notes": ["In the calculated order, spins are opposed in 2/3 of the Cr–Cr pairs at 7.67 Å and in 2/3 at 7.80 Å. The real crystal's pattern can be another.", "It isn't an altermagnet, since a translation takes one spin's atoms to the other's, which makes the two spins' bands the same at every k-point. None of the orders that were searched is one."]}}